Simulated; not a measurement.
{"formula": "MoAgZn2", "space_group": "P4/mmm", "property": "orbital make-up of the electronic states", "method": {"name": "r²SCAN, with Löwdin's projections of the states", "program": "our DFT code", "known_error": "In our tests on 61 crystals, our DFT code and VASP agreed within 0.05 eV on a centre and 1 point on a share nine times in ten, but another choice of orbitals often changes a share by 10 to 60% of itself, and typically moves a centre by 0.1 eV, or by 0.3 for an early metal's d and 0.7 for a metal's p."}, "notes": ["Our DFT code projects the states on free atoms' orbitals, made orthogonal by Löwdin's method, and our own script averages over energy, so counts and shares are approximate.", "A shell's centre is the mean energy of the middle 80% of its filled states, over all its element's atoms, and its marks are the means around their 10% and 90% points. Its count includes its share of the bonds, so a formally empty shell has one too.", "In our tests against measurement (in arXiv:1505.05245 and arXiv:2007.11150), r²SCAN put the d states of Zn and Cd 1.6 to 3.2 eV too high.", "Energies are from the Fermi level, and states are counted down to −12 eV, or −17 for Mo 4d and Zn 3d. A shell may have gaps between its marks, so its centre is a mean and needn't be a level. Weight in a distant band can pull a mark far out, and the centre too.", "Densities of states are of both spins, and are converged to about 5%, except beside narrow peaks and in dips. Those at the Fermi level are averaged over about 0.1 eV, so beside a steep edge they take in its tail."], "caution": "Some of these results are doubtful; see the notes after them.", "structure": {"cell": {"a": 2.7, "c": 8.214}, "sites": [["Mo", "1a", 0, 0, 0], ["Ag", "1b", 0, 0, 0.5], ["Zn", "2h", 0.5, 0.5, 0.247]], "relaxed_in": "r²SCAN", "starting_structure": "a calculated one from the Alexandria database"}, "values": {"filled_shells": {"Mo 4d": {"electrons_per_atom": 5.7, "centre_eV": -2.41, "lower_mark_eV": -5.2, "upper_mark_eV": -0.6}, "Ag 4d": {"electrons_per_atom": 9.9, "centre_eV": -5.25, "lower_mark_eV": -6.9, "upper_mark_eV": -4.0}, "Zn 3d": {"electrons_per_atom": 10.0, "centre_eV": -7.54, "lower_mark_eV": -8.0, "upper_mark_eV": -6.9}}, "states_at_the_fermi_level_per_eV_per_atom": 0.3, "mean_states_per_eV_per_atom_in_ranges_from_the_fermi_level": {"−1.5 to 0 eV": 0.46, "−0.3 to 0 eV": 0.38, "0 to 0.3 eV": 0.26, "0 to 1.5 eV": 0.43}, "shares_at_the_fermi_level_percent": {"Mo 4d": 56, "Ag 4d": 2, "Zn 3d": 2, "the rest": 40}, "states_at_the_fermi_level_per_eV_per_atom_of_its_element": {"Mo 4d": 0.67, "Ag 4d": 0.025, "Zn 3d": 0.01}}, "ground_state": {"method": "r²SCAN", "program": "our DFT code", "energy_above_hull_meV_per_atom": 92, "magnetic_order": "none"}, "repeats": [{"of": "the analysis of the shells", "report": ["Our own script projected VASP's r²SCAN states of our DFT code's structure on free atoms' orbitals, made orthogonal by Löwdin's method, so counts and shares are approximate.", "Filled states per atom, of the shells that this analysis covers, with their centre, and in brackets their mean energies around the 10% and the 90% mark: Mo 4d, 5.7 electrons at −2.40 eV (−5.12 to −0.56); Ag 4d, 9.9 electrons at −5.24 eV (−6.88 to −3.96); Zn 3d, 10.0 electrons at −7.55 eV (−7.97 to −6.90).", "Energies are from the Fermi level, and states are counted down to −12 eV, or −17 for Mo 4d and Zn 3d. A shell may have gaps between its marks, and a little weight in a distant band can pull either one far out."]}, {"of": "the analysis of the Fermi level", "report": ["Our own script projected VASP's r²SCAN states of our DFT code's structure on free atoms' orbitals, made orthogonal by Löwdin's method, so counts and shares are approximate.", "States at the Fermi level, per eV and per atom of each element: Mo 4d 0.648, Ag 4d 0.024 and Zn 3d 0.009. So the states there are 56% Mo 4d, 2% Ag 4d, 2% Zn 3d and 40% in other orbitals.", "All the states, of both spins, per eV and atom: 0.288 at the Fermi level. Below it they average 0.379 over 0.3 eV and 0.462 over 1.5 eV, and above it 0.262 and 0.425.", "Within 1.5 eV of the Fermi level, and averaged over about 0.1 eV, that density is highest (0.73) at the lower end of that range. It is lowest (0.22) at +0.45 eV."]}], "notes_on_the_results": {"notes": ["Within 1.5 eV of the Fermi level the density of states, per eV and atom and averaged over about 0.1 eV, is highest (0.73) at the lower end of that range. Within 1.5 eV of the Fermi level it is lowest (0.22) at +0.45 eV.", "The rest of the states lies in shells that aren't named, such as most elements' outer s, or in no orbital, as between the atoms. At the Fermi level it is so large that the named shells are a poor description. Most metals' empty p shells aren't projected on, so their neighbours' counts and shares take in part of that weight."]}, "run_times": {"this_property": ["Our DFT code, r²SCAN single point with density of states (4 atoms, 845 k-points, 4,608-point k-mesh for the density of states): 35 s on 4 vCPUs (Intel Xeon)."]}}